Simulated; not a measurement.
{"formula": "La2Fe3Ni", "space_group": "R-3m", "property": "orbital make-up of the electronic states", "method": {"name": "r²SCAN, with Löwdin's projections of the states", "program": "our DFT code", "known_error": "In our tests on 61 crystals, our DFT code and VASP agreed within 0.05 eV on a centre and 1 point on a share nine times in ten, but another choice of orbitals often changes a share by 10 to 60% of itself, and typically moves a centre by 0.1 eV, or by 0.3 for an early metal's d and 0.7 for a metal's p."}, "notes": ["Our DFT code projects the states on free atoms' orbitals, made orthogonal by Löwdin's method, and our own script averages over energy, so counts and shares are approximate.", "A shell's centre is the mean energy of the middle 80% of its filled states, over all its element's atoms, and its marks are the means around their 10% and 90% points. Its count includes its share of the bonds, so a formally empty shell has one too.", "Energies are from the Fermi level, and states are counted down to −12 eV, or −17 for La 5d. A shell may have gaps between its marks, so its centre is a mean and needn't be a level. Weight in a distant band can pull a mark far out, and the centre too.", "Densities of states are of both spins, and are converged to about 5%, except beside narrow peaks and in dips. Those at the Fermi level are averaged over about 0.1 eV, so beside a steep edge they take in its tail.", "The rest of the states lies in shells that aren't named, such as most elements' outer s, or in no orbital, as between the atoms. Most metals' empty p shells aren't projected on, so their neighbours' counts and shares take in part of that weight.", "The d shell of La is wide enough to take in part of the neighbours' states, so its weight in the filled states and at the Fermi level can be too high.", "The f shell of La is empty in the free atom, so its count is mixed in from other states, and its weight in the filled states and at the Fermi level depends much on the projection.", "The remaining notes are on the crystal's structure and ground state.", "r²SCAN puts the magnetic metals Cr, Fe and Co too low in energy beside many of their compounds, so one that has been made can seem unstable, most of all where that element is among its competing phases.", "r²SCAN can give a metal moments that are too large, or that the real one lacks, and can choose the wrong order."], "values": {"filled_shells": {"La 5d": {"electrons_per_atom": 2.7, "centre_eV": -2.16, "lower_mark_eV": -4.4, "upper_mark_eV": -0.3}, "La 4f": {"electrons_per_atom": 0.2, "centre_eV": -1.43, "lower_mark_eV": -3.3, "upper_mark_eV": -0.2}, "Ni 3d": {"electrons_per_atom": 8.8, "centre_eV": -1.85, "lower_mark_eV": -2.7, "upper_mark_eV": -1.0}, "Fe 3d": {"electrons_per_atom": 6.7, "centre_eV": -2.4, "lower_mark_eV": -3.8, "upper_mark_eV": -0.5}}, "states_at_the_fermi_level_per_eV_per_atom": 1.11, "mean_states_per_eV_per_atom_in_ranges_from_the_fermi_level": {"−1.5 to 0 eV": 1.22, "−0.3 to 0 eV": 1.19, "0 to 0.3 eV": 0.78, "0 to 1.5 eV": 0.92}, "shares_at_the_fermi_level_percent": {"Fe 3d": 52, "La 5d": 22, "Ni 3d": 11, "La 4f": 4, "the rest": 12}, "states_at_the_fermi_level_per_eV_per_atom_of_its_element": {"La 5d": 0.73, "La 4f": 0.12, "Ni 3d": 0.71, "Fe 3d": 1.14}}, "structure": {"cell": {"a": 5.193, "c": 13.714}, "sites": [["La", "6c", 0, 0, 0.3763], ["Ni", "3a", 0, 0, 0], ["Fe", "9d", 0.5, 0, 0.5]], "relaxed_in": "r²SCAN", "starting_structure": "a guess, made by putting other elements into a known structure and scaling its cell"}, "ground_state": {"method": "r²SCAN", "program": "our DFT code", "energy_above_hull_meV_per_atom": 238, "magnetic_order": "antiferromagnetic"}, "notes_on_the_results": {"notes": ["Within 1.5 eV of the Fermi level the density of states, per eV and atom and averaged over about 0.1 eV, is highest (1.73) at the lower end of that range. Within 1.5 eV of the Fermi level it is lowest (0.61) at +1.10 eV."]}, "run_times": {"this_property": ["Our DFT code, r²SCAN single point with density of states (12 atoms, 8×8×8 k-mesh, 15×15×15 k-mesh for the density of states, spin-polarised): 80 s on 16 vCPUs (AMD EPYC)."]}}